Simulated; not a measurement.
{"formula": "Cr(OH)3", "space_group": "R-3", "property": "refractive index and optical absorption", "method": {"name": "r²SCAN+U by independent particles, moved to HSE06's gap, without excitons, local fields, phonons or spin–orbit coupling", "program": "dft", "known_error": "We have no test on magnets, and in our tests on 54 other crystals with direct gaps over 1.2 eV, it missed the refractive index measured below the gap by 3% on average."}, "notes": ["In a magnet one shift for all transitions is crude, and those within an ion's own shell, which colour many such crystals, are missing.", "The onsets share the error of HSE06's gap. In our tests on 44 magnetic insulators of 3d metals, HSE06 missed the measured gap, mostly an edge of absorption, by 0.7 eV on average, and was usually too wide.", "The remaining notes are on the crystal's structure and ground state.", "In our tests on oxides, the gap in r²SCAN with a U missed measured ones by 0.5 eV on average, and was about as often too wide as too narrow.", "r²SCAN+U can choose the wrong magnetic order, or give one to a crystal that really has none."], "structure": {"cell": {"a": 10.528, "c": 6.49}, "sites": [["Cr", "3a", 0, 0, 0], ["Cr", "9e", 0.5, 0, 0], ["O", "18f", 0.013, 0.1654, 0.1684], ["O", "18f", 0.0438, 0.2646, 0.5898], ["H", "18f", 0.0287, 0.7894, 0.9226], ["H", "18f", 0.0862, 0.215, 0.6711]], "relaxed_in": "r²SCAN+U (U = 1 eV on Cr)", "starting_structure": "a guess, made by putting other elements into another crystal's structure, and relaxing or resizing it with learned potentials"}, "values": {"refractive_index_at_long_wavelengths": 1.82, "electronic_permittivity": 3.32, "refractive_index_at_589_nm": 1.85, "birefringence_at_long_wavelengths": 0.0, "birefringence_at_589_nm": 0.0, "abbe_number": 39, "onset_of_direct_absorption_at_1_per_μm_eV": 4.61, "onset_above_band_gap_eV": 0.21, "onset_of_direct_absorption_at_10_per_μm_eV": 5.31, "direct_absorption_at_589_nm_per_μm": 0, "efficiency_of_an_ideal_solar_cell_0.5_μm_thick_by_direct_absorption_percent": 0.0}, "ground_state": {"method": "r²SCAN+U", "program": "dft", "energy_above_hull_meV_per_atom": 0, "magnetic_order": "ferromagnetic"}, "notes_on_the_results": {"notes": ["Every transition is moved up by 1.58 eV, which makes the least direct gap 4.40 eV, as in HSE06. That is also its band gap.", "The transition across r²SCAN+U's least direct gap, at Γ, is forbidden or nearly so: its Kane energy 2|p|²/m is under 0.01 eV. The first transition at that point whose mean Kane energy is 1 eV or more lies 1.65 eV higher.", "The polarisations' onsets lie close together: their spread, from where one reaches 1 per μm to where all do, is 0.02 eV.", "Up to 11 eV, the mean ε₂, smoothed by 0.1 eV, has peaks of 1.4 at 5.6 eV and 4.8 at 8.6 eV."]}, "run_times": {"this_property": ["HSE06 single point with band energies (28 atoms, 32 k-points, bands at 1 k-point, spin-polarised): 27 s on 16 vCPUs (AMD EPYC).", "r²SCAN+U single point with independent-particle optics (28 atoms, 256 k-points, 154 bands, k·p interpolation between the k-points, spin-polarised): 25 s on 16 vCPUs (AMD EPYC).", "r²SCAN+U single point with independent-particle optics (28 atoms, 256 k-points, 1 k-point for the optics, 57 empty bands, spin-polarised): 19 s on 16 vCPUs (AMD EPYC).", "Together these used 19 vCPU-minutes."]}}